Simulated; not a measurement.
{"formula": "Hf2WSi2", "space_group": "P4/mbm", "property": "optical response and colour of a metal", "method": {"name": "r²SCAN", "program": "dft", "known_error": "In our tests on 21 metals, its reflectance near 633 nm missed the measured one by 4 percentage points in the median, but by 19 to 28 in copper, TiN and AuAl₂, and in an earlier test by 38 in VN."}, "notes": ["The spectrum is that of independent particles, without local fields or spin–orbit coupling. The free electrons' damping isn't calculated, but taken as 0.1 eV. The transitions between bands are smeared by 0.1 eV, and their lifetimes, which would smooth peaks and dips, are left out.", "A reflectance is a flat surface's at normal incidence, and the colour is that of its mirror reflection in daylight. They and ε are means over polarisations. The film is free-standing and has that mean ε, and the sunlight is AM1.5G. The sphere is far smaller than the wavelength, and a value for a range is a mean over photon energy.", "The lowest plasmon is taken as the first energy at which ε₁ rises through zero with an ε₂ under 2, or under 5 if that zero is sharp. The strongest peak of energy loss can lie far higher. Over 8 eV ε₁ often grazes zero, so the plasmon can be many eV wide, and another zero could have counted. Its energy hasn't been tested against measurement."], "structure": {"cell": {"a": 6.645, "c": 3.737}, "sites": [["Hf", "4g", 0.1743, 0.6743, 0], ["W", "2b", 0, 0, 0.5], ["Si", "4h", 0.3722, 0.8722, 0.5]], "relaxed_in": "r²SCAN", "starting_structure": "a calculated one from the Alexandria database"}, "values": {"unscreened_plasma_energy_of_free_electrons_eV": 2.64, "least_unscreened_plasma_energy_over_polarisations_eV": 2.53, "polarisation_of_plasmon_and_onset": "none, as they are those of the mean ε", "lowest_plasmon_eV": 19.74, "interband_onset_eV": null, "reflectance_percent": {"450 nm": 48, "550 nm": 49, "633 nm": 51, "650 nm": 52}, "permittivity_at_633_nm": {"ε1": 3.6, "ε2": 20}, "interband_ε2": {"0.5 eV": 62, "0.75 eV": 40, "1 eV": 32, "1.25 eV": 29, "1.5 eV": 30, "2 eV": 20, "3 eV": 16, "5 eV": 11}, "colour_CIELAB": {"L*": 76, "a*": 1, "b*": 1, "C*": 1}, "sunlight_absorbed_by_an_opaque_piece_percent": 46, "daylight_through_a_10_nm_film_percent": 24, "width_of_hyperbolic_range_eV": 0.0, "absorption_of_a_small_sphere_in_water_um2_per_um3": {"400 to 700 nm": 12, "700 to 1350 nm": 4.3}, "mean_interband_ε2_from_800_to_2500_nm": 36}, "ground_state": {"method": "r²SCAN", "program": "dft", "energy_above_hull_meV_per_atom": 0, "magnetic_order": "none"}, "notes_on_the_results": {"notes": ["The free electrons' plasma energy is 2.64 eV (2.7 across c and 2.5 along c). The mean ε₁ first rises through zero at 0.35 eV, but with an ε₂ of 76 that is too damped to count as a plasmon. The lowest zero that is sharp, or has little loss, is the plasmon at 19.74 eV.", "The mean ε₂ of the transitions between bands is already over 1 at 0.3 eV, the lowest energy that is looked at, so no onset is given. A clear window, in which it stays under 1 just above the plasmon, is looked for only where the plasmon lies under 5 eV.", "At 633 nm, depending on the polarisation, it reflects 53% across c and 46% along c, a contrast of 7 points.", "The absorption of a small sphere of it in water has no strong, clear peak between 0.5 and 5 eV, but rises to 44 μm² per μm³ by 5 eV. The sphere's plasmon needs ε₁ near −3.5 and a small ε₂.", "From 5.81 eV to 6.84 eV, ε₁ is negative for one polarisation and positive for another, and that is the widest of several such stretches. But to count as hyperbolic it has to be larger in size than ε₂ in both, and no such range is 0.05 eV wide. Within that stretch it comes nearest at 6.24 eV, where ε is 1.5 + 10i across c and −1.7 + 11i along c.", "The remaining notes are on the crystal's structure and ground state.", "Spin–orbit coupling takes the ground state's density of states at the Fermi level from 0.25 to 0.20 per eV per atom."]}, "run_times": {"this_property": ["r²SCAN single point with independent-particle optics (10 atoms, 350 k-points, 175-point k-mesh for the optics, 155 bands, k·p interpolation between the k-points): 69 s on 4 vCPUs (AMD EPYC)."]}}